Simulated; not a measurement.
{"formula": "LiTlMoBr6", "space_group": "P-3", "property": "band gap", "method": {"name": "HSE06, without phonons or spin–orbit coupling", "program": "dft", "known_error": "In our one test on a magnet of a 4d or 5d metal HSE06's gap was about 2 eV wider than the measured one, and in 44 magnetic insulators of 3d metals it missed by 0.7 eV on average."}, "notes": ["Spin–orbit coupling, which is left out, may narrow or close this gap.", "In our tests on 202 insulators with thallium, it took 0.15 eV off the gap in the median, and up to 1.0.", "HSE06's band edges were sought on its k-mesh, at points where the ground state's bands lie at or near their edges, and where its own levels pointed to a narrower gap. So a place that symmetry doesn't fix is usually taken from those bands, and is only rough.", "An atomic sphere holds only a third to three quarters of a 4d or 5d ion's spin.", "Coordinates of k are in the reciprocal axes of the conventional cell.", "The remaining notes are on the crystal's structure and ground state.", "r²SCAN+U+rVV10 can choose the wrong magnetic order, or give one to a crystal that really has none."], "caution": "The crystal's structure or ground state is in some doubt; see the notes after the results.", "values": {"band_gap_eV": 0.88, "gap_type": "indirect", "valence_top_at": "L", "conduction_bottom_at": "near k = (0.66, −0.32, 0.37)", "least_direct_gap_eV": 0.94, "least_direct_gap_at": "L", "band_gap_with_spin_orbit_eV": null, "sizes_of_the_largest_moments_within_atomic_spheres_μB": {"Mo": 2.14}}, "structure": {"cell": {"a": 6.848, "c": 12.887}, "sites": [["Li", "2d", "1/3", "2/3", 0.2501], ["Tl", "1a", 0, 0, 0], ["Tl", "1b", 0, 0, 0.5], ["Mo", "2d", "1/3", "2/3", 0.7359], ["Br", "6g", 0.0059, 0.3469, 0.6191], ["Br", "6g", 0.0092, 0.6262, 0.8509]], "relaxed_in": "r²SCAN+U+rVV10 (U = 2.7 eV on Mo)", "starting_structure": "a calculated one from the Alexandria database"}, "ground_state": {"method": "r²SCAN+U+rVV10", "program": "dft", "energy_above_hull_meV_per_atom": 60, "band_gap_eV": 0.65, "band_gap_with_spin_orbit_eV": 0.65, "magnetic_order": "antiferromagnetic"}, "notes_on_the_results": {"notes": ["HSE06 with spin–orbit coupling isn't set up here for magnets. The change that the coupling makes in r²SCAN+U+rVV10 would leave a gap of 0.88 eV, but what it does to this partly filled shell there needn't hold in HSE06.", "The remaining notes are on the crystal's structure and ground state.", "The crystal's relaxation began in space group P-31c with 18 atoms in the primitive cell, and didn't keep that symmetry.", "Against the structure on which the magnetic orders were first compared, the lowest one's relaxation strains the crystal by up to 1.6% and shifts atoms by up to 0.24 Å.", "The gap in r²SCAN+U+rVV10 may be too narrow, but a U on Mo or W can also open a gap in a crystal that is really a metal."]}, "run_times": {"this_property": ["HSE06 single point with band energies (18 atoms, 18 k-points, bands at 13 k-points, spin-polarised): 1.8 min on 32 vCPUs (AMD EPYC).", "PBEsol+U single point (18 atoms, 9 k-points, spin-polarised): 21 s on 4 vCPUs (Intel Xeon).", "HSE06 single point (18 atoms, 18 k-points, spin-polarised): 35 s on 32 vCPUs (AMD EPYC).", "Together these used 77 vCPU-minutes."]}}